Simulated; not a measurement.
{"formula": "FeCo2Ir", "space_group": "P4/mmm", "property": "relaxed structure and formation energy", "method": {"name": "r²SCAN", "program": "dft", "known_error": "On magnetic metals in our tests, it missed measured formation enthalpies by 0.08 eV per atom and volumes by 2% on average. Its competing phases and elements may have used any of our builds. Put on one zero, their energies agreed within 0.13 meV per atom in nine of ten, but about one magnetic run in fifty ended in another state."}, "notes": ["A learned potential took the relaxation's first steps, and DFT finished it. No distortion of lower symmetry was looked for, except any that an order of spins or orbitals brings, so the crystal may be unstable against one.", "The values with spin–orbit coupling rest on a further run, with no atom moved and the spins started along c. All the others leave it out.", "The hull is built from a list of measured and predicted phases of these elements, in the same method. Most of those were relaxed by a learned potential and then loosely by DFT, which in a few left the potential's cell as it was.", "In our tests the cohesive energies of 22 transition metals missed by 0.4 eV per atom on average, and a compound carries its elements' errors in proportion.", "The states at the Fermi level are averaged over about 0.1 eV.", "The formation energy is relative to ferromagnetic bcc Fe, ferromagnetic fcc Co (lower in r²SCAN than its usual form) and fcc Ir.", "Our list of phases has no other structure of this formula, so none was compared.", "r²SCAN puts the magnetic metals Cr, Fe and Co too low in energy beside many of their compounds, so one that has been made can seem unstable, most of all where that element is among its competing phases. In our tests, the formation energies of CoSb, Co₂P, Zr₂Co, HfCo₂, FeGe, FeSi and Cr₃Si lay about 0.1 to 0.2 eV per atom above measured ones, but those of Pt's alloys with Cr or Fe (CrPt₃, FePt, FePt₃ and Fe₃Pt) lay about as far below.", "The magnetic orders were compared without spin–orbit coupling, which is strong on Ir, and can change which is lowest.", "r²SCAN can give a metal moments that are too large, or that the real one lacks, and can choose the wrong order."], "values": {"formation_energy_eV_per_atom": -0.029, "energy_above_hull_meV_per_atom": 86, "cohesive_energy_eV_per_atom": 5.34, "band_gap_eV": 0.0, "states_at_fermi_level_per_eV_per_atom": 0.7, "unenhanced_sommerfeld_coefficient_mJ_per_K2_per_mol_of_atoms": 1.65, "density_g_per_cm3": 12.35, "volume_Å3_per_atom": 12.3, "magnetic_order": "ferromagnetic", "kind_of_order_is_decided_in_this_method": true, "net_moment_μB_per_formula_unit": 7.71, "formation_energy_with_spin_orbit_eV_per_atom": -0.029, "band_gap_with_spin_orbit_eV": 0.0, "states_at_fermi_level_with_spin_orbit_per_eV_per_atom": 0.69, "dimensions_of_bonding": 3, "is_polar": false, "nearest_neighbours_Å": {"Co–Co": 2.57, "Fe–Ir": 2.57}, "neighbours": {"Fe": "4 Ir at 2.57 Å and 8 Co at 2.60 Å [cuboctahedron]", "Co": "4 Co at 2.57 Å, 4 Fe at 2.60 Å and 4 Ir at 2.60 Å [cuboctahedron]", "Ir": "4 Fe at 2.57 Å and 8 Co at 2.60 Å [cuboctahedron]"}, "shortest_distances_of_other_pairs_Å": {"Fe–Fe": 3.64, "Ir–Ir": 3.64}, "lowest_mixture_of_other_formulas": [{"formula": "Fe3Co4", "space_group": "I4/mmm", "share_of_atoms": 0.5, "formation_energy_eV_per_atom": -0.189, "structure_is_from": "Alexandria"}, {"formula": "FeIr7", "space_group": "Fm-3m", "share_of_atoms": 0.286, "formation_energy_eV_per_atom": -0.071, "structure_is_from": "Alexandria"}, {"formula": "Co", "share_of_atoms": 0.214}], "energy_above_that_mixture_meV_per_atom": 86}, "structure": {"cell": {"a": 3.639, "c": 3.715}, "sites": [["Fe", "1a", 0, 0, 0], ["Co", "2e", 0, 0.5, 0.5], ["Ir", "1c", 0.5, 0.5, 0]], "relaxed_in": "r²SCAN", "before_relaxation": {"source": "a calculated one from the Alexandria database", "space_group": "P4/mmm", "cell": {"a": 3.634, "c": 3.608}, "sites": [["Fe", "1a", 0, 0, 0], ["Co", "2e", 0, 0.5, 0.5], ["Ir", "1c", 0.5, 0.5, 0]]}}, "run_times": {"relaxation_and_ground_state": ["The learned potential PET-OMat, first guess at the structure, which DFT may not use (4 atoms): 13 s on 4 vCPUs (AMD EPYC).", "r²SCAN single point, 14 runs: from 5 s (4 atoms, 600 k-points, light settings) to 64 s (8 atoms, 300 k-points, spin-polarised, light settings) on 4 vCPUs (Intel Xeon), summing to 3.9 min.", "r²SCAN single point, 2 runs (spin-polarised): 9 s (16 atoms, 256 k-points, light settings) and 11 s (8 atoms, 900 k-points) on 16 vCPUs (AMD EPYC).", "r²SCAN relaxation, 2 runs (4 atoms, spin-polarised): 25 s (864 k-points, 5 steps) and 33 s (700 k-points, 7 steps) on 4 vCPUs (Intel Xeon).", "r²SCAN relaxation, 3 runs (spin-polarised): from 17 s (8 atoms, 392 k-points, 6 steps) to 50 s (4 atoms, 4,320 k-points, 6 steps) on 16 vCPUs (Intel Xeon), summing to 87 s.", "r²SCAN single point with band energies (4 atoms, 4,056 k-points, bands at 370 k-points, spin-polarised): 16 s on 16 vCPUs (Intel Xeon).", "r²SCAN single point with density of states (4 atoms, 2,662 k-points, spin-polarised): 34 s on 4 vCPUs (Intel Xeon).", "r²SCAN+SOC single point with density of states (4 atoms, 2,662 k-points): 12 s on 16 vCPUs (AMD EPYC).", "Together these used 59 vCPU-minutes."]}}